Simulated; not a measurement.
{"formula": "Y2FeGaC", "space_group": "P4/mmm", "property": "electric field gradients and quadrupole couplings", "method": {"name": "r²SCAN", "program": "dft", "known_error": "In our tests on 74 crystals, none a known magnet or with a U, 83 quadrupole couplings lay typically 10% from the measured ones, but small ones can be far off, and in four salts with nearly degenerate d orbitals Fe's Mössbauer splittings were mostly 1.6 to 3 times too large."}, "notes": ["The gradients are for atoms at rest. Vzz is the tensor's principal value of largest size. A coupling is the size of eQVzz/h, for the isotope's tabulated quadrupole moment Q (Stone, IAEA, INDC(NDS)-0833, 2021).", "The gradients are those of the magnetic state, whose order, uneven filling of the orbitals or slight distortion can give a site a gradient or an asymmetry that the structure's symmetry forbids. Where it makes a site's atoms differ, the largest is given. An NQR line leaves out the hyperfine field of that order, which would split it.", "The remaining notes are on the crystal's structure and ground state.", "r²SCAN puts the magnetic metals Cr, Fe and Co too low in energy beside many of their compounds, so one that has been made can seem unstable, most of all where that element is among its competing phases.", "r²SCAN can give a metal moments that are too large, or that the real one lacks, and can choose the wrong order."], "caution": "Some of these results are doubtful; see the notes after them.", "structure": {"cell": {"a": 4.98, "c": 3.756}, "sites": [["Y", "2e", 0, 0.5, 0.5], ["Fe", "1a", 0, 0, 0], ["Ga", "1c", 0.5, 0.5, 0], ["C", "1b", 0, 0, 0.5]], "relaxed_in": "r²SCAN", "starting_structure": "a calculated one from the Alexandria database"}, "values": {"sites": {"Y": {"Vzz_1e21_V_per_m2": -15.3, "asymmetry": 0.28}, "Fe": {"Vzz_1e21_V_per_m2": -11.2, "asymmetry": 0.12}, "Ga": {"Vzz_1e21_V_per_m2": -0.79, "asymmetry": 0.56, "Vzz_axis": "at right angles to c", "isotope": "69Ga", "quadrupole_coupling_size_MHz": 3.26, "highest_NQR_line_MHz": 1.71}, "C": {"Vzz_1e21_V_per_m2": -1.9, "asymmetry": 0.02}}}, "ground_state": {"method": "r²SCAN", "program": "dft", "energy_above_hull_meV_per_atom": 30, "magnetic_order": "antiferromagnetic"}, "notes_on_the_results": {"notes": ["At Ga, a coarser mesh of k-points changes the gradient by 6%.", "By Löwdin's projections, Ga's p orbital along the axis of Vzz holds 0.89 electrons, and the two across it 0.84 each on average. These counts move charge from anions to cations, so they compare only between sites with like neighbours, and to about 0.03 electron. In our tests an imbalance of under 0.2 electron followed the gradient poorly.", "At Y, Fe and C, a coarser mesh of k-points may change the gradient by up to a quarter, or by 0.04 × 10²¹ V/m² where it is small."]}, "run_times": {"this_property": ["r²SCAN single point with electric field gradients, 2 runs (10 atoms, spin-polarised): 20 s (1,000 k-points) and 70 s (2,112 k-points) on 16 vCPUs (AMD EPYC).", "r²SCAN single point (10 atoms, 512 k-points, spin-polarised): 27 s on 16 vCPUs (AMD EPYC).", "Together these used 31 vCPU-minutes."]}}